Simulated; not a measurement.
{"formula": "Sc6MoO12", "space_group": "R-3", "property": "dielectric response", "method": {"name": "r²SCAN perturbation theory, at 0 K", "program": "dft", "known_error": "In our tests against measurements, in r²SCAN, electronic permittivities over 5, in transition metals' compounds, were typically 16% too high (12 crystals), and static ones over 40 were from 6 to 130% too high, the largest worst (8, mostly measured at room temperature)."}, "notes": ["The indices and the reflectance, at normal incidence, hold well below the gap and above the vibrations, and the polarisability is by Clausius and Mossotti's relation. A single permittivity is a mean over directions, and the single index and the reflectance follow from the mean electronic permittivity. The principal indices are listed lowest first, and the birefringence is their spread.", "Tensors have x along a and y in the plane of a and b, and a Born tensor is that of the atom at its site's listed position, with a row for each direction of the field. An element's sites are numbered in the structure's order.", "The listed frequencies are harmonic, at Γ and transverse, with each degenerate set given once. Stability away from Γ wasn't calculated.", "The remaining notes are on the crystal's structure and ground state.", "The gap in r²SCAN is typically 20 to 30% too narrow, by our tests."], "structure": {"cell": {"a": 9.228, "c": 8.729}, "sites": [["Sc", "18f", 0.0336, 0.2504, 0.6391], ["Mo", "3a", 0, 0, 0], ["O", "18f", 0.0251, 0.185, 0.8798], ["O", "18f", 0.0245, 0.217, 0.3946]], "relaxed_in": "r²SCAN", "starting_structure": "a calculated one from the Alexandria database"}, "values": {"static_permittivity": 40.3, "electronic_permittivity": 5.13, "ionic_permittivity": 35.2, "refractive_index": 2.26, "principal_refractive_indices": [2.23, 2.281, 2.281], "birefringence": 0.051, "reflectance_below_the_gap": 0.15, "electronic_polarisability_Å3_per_formula_unit": 29.7, "static_permittivity_tensor": [[47.7, 0, 0], [0, 47.7, 0], [0, 0, 25.6]], "electronic_permittivity_tensor": [[5.2, 0, 0], [0, 5.2, 0], [0, 0, 4.97]], "born_charges_e": [{"site": "Sc", "mean": 4.04, "tensor": [[4.14, 0.33, -0.35], [0.19, 4.01, -0.49], [-0.46, 0.17, 3.96]]}, {"site": "Mo", "mean": 8.21, "tensor": [[8.69, -0.39, 0], [0.39, 8.69, 0], [0, 0, 7.26]]}, {"site": "O1", "mean": -2.75, "tensor": [[-2.12, 1.01, -0.37], [0.9, -3.32, 1.1], [-0.51, 1.34, -2.79]]}, {"site": "O2", "mean": -2.66, "tensor": [[-2.89, -0.35, -0.16], [-0.24, -2.71, 0.14], [-0.02, -0.1, -2.38]]}], "infrared_active_frequencies_cm-1": [124, 161, 185, 217, 253, 264, 304, 307, 345, 367, 407, 414, 425, 463, 525, 571, 622, 625], "permittivity_that_each_adds": [16.6, 0.68, 4.42, 0.15, 0.69, 2.76, 0.45, 4.02, 1.04, 1.14, 0.62, 0.03, 0.08, 2.06, 0.06, 0.09, 0.23, 0.11], "other_optical_frequencies_cm-1": [150, 181, 221, 222, 259, 266, 349, 353, 375, 384, 429, 447, 468, 495, 569, 588, 697, 805], "highest_polar_longitudinal_frequency_cm-1": 769}, "ground_state": {"method": "r²SCAN", "program": "dft", "energy_above_hull_meV_per_atom": 9, "magnetic_order": "none"}, "notes_on_the_results": {"notes": ["Of the 35.2 that the ions add to the mean permittivity, 16.6 comes from the vibration at 124 cm⁻¹ (kinetic energy 50% O and 40% Sc), 4.42 from that at 185 cm⁻¹ (41% Sc, 33% O and 26% Mo) and 4.02 from that at 307 cm⁻¹ (60% O and 35% Sc). The polar vibrations' mean frequency, weighted by what each adds and taken over inverse squares, is 161 cm⁻¹.", "The lowest optical vibration's kinetic energy is 50% O and 40% Sc, and the highest one's 99% O.", "The structure's symmetry forbids piezoelectricity."]}, "run_times": {"this_property": ["r²SCAN DFPT Γ-point phonons, permittivity and Born charges with their ground state (19 atoms, 81 k-points, 200-point k-mesh for the field's response in a reduced basis): 5.8 min on 16 vCPUs (AMD EPYC)."]}}